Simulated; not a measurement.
{"formula": "Mn4O7F", "space_group": "Pc", "property": "electric field gradients and quadrupole couplings", "method": {"name": "r²SCAN+U (U = 1.7 eV on Mn)", "program": "dft", "known_error": "In our tests on 74 crystals, none a known magnet or with a U, 83 quadrupole couplings lay typically 10% from the measured ones, but small ones can be far off, and in four salts with nearly degenerate d orbitals Fe's Mössbauer splittings were mostly 1.6 to 3 times too large."}, "notes": ["The gradients are for atoms at rest. Vzz is the tensor's principal value of largest size. A coupling is the size of eQVzz/h, for the isotope's tabulated quadrupole moment Q (Stone, IAEA, INDC(NDS)-0833, 2021). A site's number counts its element's sites in the structure's order.", "The gradients are those of the magnetic state, whose order, uneven filling of the orbitals or slight distortion can give a site a gradient or an asymmetry that the structure's symmetry forbids. Where it makes a site's atoms differ, the largest is given. An NQR line leaves out the hyperfine field of that order, which would split it.", "The remaining notes are on the crystal's structure and ground state.", "r²SCAN+U can choose the wrong magnetic order, or give one to a crystal that really has none."], "caution": "Some of these results are doubtful; see the notes after them.", "values": {"sites": {"Mn1": {"Vzz_1e21_V_per_m2": 3.44, "asymmetry": 0.36, "Vzz_axis": "along its bonds to F and O", "isotope": "55Mn", "quadrupole_coupling_size_MHz": 27.4, "highest_NQR_line_MHz": 8.03}, "Mn2": {"Vzz_1e21_V_per_m2": -1.44, "asymmetry": 0.39, "Vzz_axis": "at 45° to its shortest bond (to O)", "isotope": "55Mn", "quadrupole_coupling_size_MHz": 11.5, "highest_NQR_line_MHz": 3.36}, "Mn3": {"Vzz_1e21_V_per_m2": 0.48, "asymmetry": 0.84, "Vzz_axis": "at 68° to its shortest bond (to O)", "isotope": "55Mn", "quadrupole_coupling_size_MHz": 3.86, "highest_NQR_line_MHz": 1.05}, "Mn4": {"Vzz_1e21_V_per_m2": 1.26, "asymmetry": 0.57, "Vzz_axis": "at 20° to its shortest bond (to O)", "isotope": "55Mn", "quadrupole_coupling_size_MHz": 10.0, "highest_NQR_line_MHz": 2.85}, "O1": {"Vzz_1e21_V_per_m2": -11.0, "asymmetry": 0.09, "isotope": "17O", "quadrupole_coupling_size_MHz": 6.81, "highest_NQR_line_MHz": 2.04}, "O2": {"Vzz_1e21_V_per_m2": -11.4, "asymmetry": 0.26, "isotope": "17O", "quadrupole_coupling_size_MHz": 7.04, "highest_NQR_line_MHz": 2.09}, "O3": {"Vzz_1e21_V_per_m2": -11.8, "asymmetry": 0.18, "isotope": "17O", "quadrupole_coupling_size_MHz": 7.29, "highest_NQR_line_MHz": 2.17}, "O4": {"Vzz_1e21_V_per_m2": -10.6, "asymmetry": 0.43, "isotope": "17O", "quadrupole_coupling_size_MHz": 6.57, "highest_NQR_line_MHz": 1.91}, "O5": {"Vzz_1e21_V_per_m2": -11.8, "asymmetry": 0.25, "isotope": "17O", "quadrupole_coupling_size_MHz": 7.31, "highest_NQR_line_MHz": 2.17}, "O6": {"Vzz_1e21_V_per_m2": -11.2, "asymmetry": 0.31, "isotope": "17O", "quadrupole_coupling_size_MHz": 6.92, "highest_NQR_line_MHz": 2.04}, "O7": {"Vzz_1e21_V_per_m2": -12.9, "asymmetry": 0.46, "isotope": "17O", "quadrupole_coupling_size_MHz": 7.98, "highest_NQR_line_MHz": 2.3}, "F": {"Vzz_1e21_V_per_m2": -10.3, "asymmetry": 0.98}}}, "structure": {"cell": {"a": 4.87, "b": 8.792, "c": 5.382, "beta": 90.29}, "sites": [["Mn", "2a", 0, 0.1149, 0], ["Mn", "2a", -0.0004, 0.3763, 0.5434], ["Mn", "2a", 0.502, 0.1251, 0.7271], ["Mn", "2a", 0.5138, 0.3769, 0.2324], ["O", "2a", 0.1765, 0.236, 0.7642], ["O", "2a", 0.3302, 0.0035, 0.9778], ["O", "2a", 0.3366, 0.4878, 0.4909], ["O", "2a", 0.6726, 0.2555, 0.4897], ["O", "2a", 0.6788, 0.2367, 0.9835], ["O", "2a", 0.8289, 0.0066, 0.7523], ["O", "2a", 0.8364, 0.4845, 0.2729], ["F", "2a", 0.1715, 0.2484, 0.2461]], "relaxed_in": "r²SCAN+U (U = 1.7 eV on Mn)", "starting_structure": "a calculated one from the Materials Project"}, "ground_state": {"method": "r²SCAN+U", "program": "dft", "energy_above_hull_meV_per_atom": 49, "magnetic_order": "ferromagnetic", "kind_of_order_is_decided_in_this_method": false}, "notes_on_the_results": {"notes": ["By Löwdin's projections, Mn1's d orbitals hold 4.93 electrons, and dxy + dx²−y² − (dxz + dyz)/2 − dz² is +0.03, with z along the axis of Vzz; Mn2's d orbitals hold 4.97 electrons, and dxy + dx²−y² − (dxz + dyz)/2 − dz² is −0.02, with z along the axis of Vzz; Mn4's d orbitals hold 4.94 electrons, and dxy + dx²−y² − (dxz + dyz)/2 − dz² is −0.03, with z along the axis of Vzz. These counts move charge from anions to cations, so they compare only between sites with like neighbours, and to about 0.03 electron. A positive imbalance makes Vzz more positive, but uneven p orbitals, which aren't counted, often outweigh it.", "At O1, O2, O3, O4, O5, O6, O7 and F, a coarser mesh of k-points may change the gradient by up to a quarter, or by 0.04 × 10²¹ V/m² where it is small.", "Where the asymmetry is near 1, Vzz's sign and axis say little.", "The remaining notes are on the crystal's structure and ground state.", "The magnetic order is undecided, since the lowest states are too close to rank with confidence.", "The electrons with a U may settle in several states, and this is the lowest that a search found in this cell.", "The crystal comes out as a metal with its U, which suits insulators: a U favours moments, and an order of charges or orbitals that would open a gap can be missed."]}, "run_times": {"this_property": ["r²SCAN+U single point with electric field gradients, 2 runs (24 atoms, spin-polarised): 2.7 min (400 k-points) and 4.2 min (810 k-points) on 16 vCPUs (AMD EPYC).", "r²SCAN+U single point (24 atoms, 400 k-points, spin-polarised): 3.2 min on 16 vCPUs (AMD EPYC).", "Together these used 2.7 vCPU-hours."]}}